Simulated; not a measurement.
{"formula": "CoSb3", "space_group": "Im-3", "property": "Seebeck coefficient against doping and temperature", "of": {"carriers": "electrons"}, "method": {"name": "Boltzmann equation at a constant relaxation time, on r²SCAN's bands with spin–orbit coupling", "program": "The DFT code and BoltzTraP2 26.3.1", "known_error": "In our tests on 18 doped crystals with gaps under 1 eV in r²SCAN, it missed 76 measured coefficients by 24 μV/K in the median, and nine in ten by under 100."}, "notes": ["BoltzTraP2 interpolated the bands from 117 k-points that symmetry leaves distinct, and misses further points near the edges by about 4 meV.", "In an intermetallic compound of a transition metal, HSE06 can make the gap far too wide.", "The undoped values hang on the gap, and the coefficient above all on the assumption that electrons and holes have the same relaxation time. At 300 K they hold only for a perfect crystal, since a real one's defects can outnumber so few carriers.", "Each mass is that of one parabolic band with as many electrons and the same conductivity or Seebeck coefficient. Those are of the electrons alone, and count the undoped crystal's own among them.", "While one sign of carrier conducts, the coefficient depends on how the relaxation time changes with energy, and not on its length. The second set of values has scattering in proportion to the density of states, which in doped crystals missed measurements by more, nearly always falling short, and sometimes had the wrong sign.", "Doping only moves the Fermi level in the static crystal's bands, which is crude at 10²¹ per cm³. Phonon drag and polarons are left out, and whether the crystal can be so doped or so heated isn't calculated."], "caution": "Some of these results are doubtful; see the notes after them.", "structure": {"cell": {"a": 9.056}, "sites": [["Co", "8c", 0.25, 0.25, 0.25], ["Sb", "24g", 0, 0.1586, 0.334]], "relaxed_in": "r²SCAN", "starting_structure": "a measured one from the Crystallography Open Database"}, "values": {"net_doping_per_cm3": [1e+18, 1e+19, 1e+20, 1e+21], "seebeck_coefficient_microvolt_per_K": {"300 K": [-593, -405, -257, -122], "600 K": [-40, -521, -354, -168], "900 K": [103, -95, -378, -203]}, "seebeck_coefficient_with_scattering_by_density_of_states_microvolt_per_K": {"300 K": [-404, -214, -53, -12], "600 K": [331, 47, -184, -68], "900 K": [193, 227, 49, -106]}, "conductivity_over_relaxation_time_1e18_per_ohm_m_s": {"300 K": [0.045, 0.43, 3.5, 25], "600 K": [0.081, 0.26, 2.5, 22], "900 K": [0.67, 0.6, 2.2, 20]}, "undoped_seebeck_coefficient_microvolt_per_K": {"300 K": 415, "600 K": 216, "900 K": 122}, "undoped_seebeck_coefficient_with_scattering_by_density_of_states_microvolt_per_K": {"300 K": 642, "600 K": 283, "900 K": 189}, "undoped_conductivity_over_relaxation_time_1e18_per_ohm_m_s": {"300 K": 0.00058, "600 K": 0.11, "900 K": 0.69}, "undoped_carriers_of_each_sign_per_cm3": {"300 K": 2100000000000000.0, "600 K": 6.1e+17, "900 K": 7.1e+18}, "fermi_level_above_the_conduction_band_bottom_eV": {"300 K": [-0.08, -0.02, 0.04, 0.12], "600 K": [-0.27, -0.17, -0.05, 0.09], "900 K": [-0.34, -0.3, -0.14, 0.06]}, "conductivity_mass_in_electron_masses": {"300 K": [0.63, 0.65, 0.8, 1.1], "600 K": [1.1, 1.1, 1.1, 1.3], "900 K": [1.3, 1.3, 1.3, 1.4]}, "seebeck_mass_in_electron_masses": {"300 K": [2.2, 2.3, 3.3, 4.6], "600 K": [3.6, 3.6, 3.6, 3.6], "900 K": [3.4, 3.4, 3.4, 3.3]}, "highest_power_factor_over_relaxation_time_1e10_W_per_m_K2_s": {"300 K": 39, "600 K": 62, "900 K": 83}, "doping_at_that_power_factor_per_cm3": {"300 K": 7e+20, "600 K": 9e+20, "900 K": 1e+21}, "seebeck_coefficient_at_that_power_factor_microvolt_per_K": {"300 K": -151, "600 K": -178, "900 K": -203}, "gap_of_these_bands_eV": 0.4}, "ground_state": {"method": "r²SCAN", "program": "dft", "energy_above_hull_meV_per_atom": 0, "magnetic_order": "none"}, "notes_on_the_results": {"notes": ["The undoped crystal's own electrons and holes change the coefficient by 10 μV/K or more up to 10¹⁹ per cm³ at 600 K and up to 10²⁰ at 900 K, and the second set's often at heavier doping and lower temperature too. Those values, of which some even have their sign reversed, hang on the gap, and on giving electrons and holes the same relaxation time. HSE06 gives these bands a gap of 0.65 eV.", "The bands have a gap of 0.40 eV, against a gap of 0.43 eV without spin–orbit coupling.", "Within 0.3 eV of their bottom, the conduction bands have minima at Γ (one valley, shared by 2 bands), at Γ (one valley, 0.02 eV higher), at a point near k = (0.37, 0.23, 0) (12 valleys, 0.08 eV higher), at H (one valley, shared by 2 bands, 0.12 eV higher) and further off at other points. Here k is in the reciprocal axes of the conventional cell. Valleys with a barrier of under 15 meV between them count as one.", "The highest power factor is sought among the dopings of 10¹⁷ to 10²¹ per cm³ that give the coefficient the carriers' own sign, and leave the Fermi level within 0.5 eV of the gap. At 900 K it is still rising at one of those limits.", "The remaining notes are on the crystal's structure and ground state.", "In r²SCAN, a gap as narrow as this crystal's is often half the real one, or less."]}, "run_times": {"this_property": ["r²SCAN+SOC single point with band energies, 4 runs (16 atoms, 4×4×4 k-mesh): from 12 s (bands at 11 k-points) to 53 s (bands at 76 k-points) on 16 vCPUs (AMD EPYC), summing to 2.2 min.", "BoltzTraP2, band interpolation and Boltzmann transport (16 atoms, 15 bands, 117 irreducible k-points): 5 s on 4 vCPUs (AMD EPYC).", "BoltzTraP2, band interpolation and search for valleys (16 atoms, 15 bands, 117 irreducible k-points): 5 s on 4 vCPUs (AMD EPYC).", "Together these used 36 vCPU-minutes."]}}